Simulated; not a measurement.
{"material": "amorphous SiO₂/largely crystalline HfO₂ with an oxide layer of 50% Ba and 50% Sr", "family": "dipole layers between amorphous silica and largely crystalline hafnia", "design": {"dopant": "Ba", "codopant": "Sr", "share": 50}, "added_cations_1e14_per_cm2": {"Ba": 3.63, "Sr": 3.63}, "method": "Learned potentials made this structure. NEP89 quenched the two films, and PET-MAD relaxed them, and then, with every mass set to 25 u, melted the middle of the stack at 5000 K, held it at 3200 K for 4.5 ps, cooled it to 1400 K in 9 ps and then to 100 K, and relaxed it. r²SCAN at 500 eV (PAW, Γ point, dipole correction) then relaxed it for up to 12 steps, towards 0.12 eV/Å. Atoms tagged 0 stayed where the potentials put them, and those tagged 2 moved as one body. The undoped stacks' and crystalline oxides' values were calculated beforehand in the DFT code, with the same PAW files. A threshold shift is the vacuum step of a blank, which is the same stack with a layer of HfO₂, less this stack's.", "check_against_measurements": "This method missed its check: for six elements, differences between mean shifts were 0.32 V off, where 0.25 was allowed and predicting no change gives 0.44. That supports a large change's direction, and not its size. The other quantities are unchecked. No measured shift was compared for Ba. Measured with Sr alone, in other stacks: the most negative of five caps of unknown dose (Kirsch et al., Applied Physics Letters, 2008), whose shifts were 0.25 to 0.6 V in size (Sivasubramani et al., VLSI Symposium 2007).", "limits": "There is no silicon channel, gate metal or fixed charge, and the layer was put at the interface by hand. The potentials have no explicit long-range electrostatics. PET-MAD's energies favour large dipoles more than r²SCAN's do, so it probably exaggerates differences between layers. The slab's free faces can set its gap. The melt's height is fixed by an assumed volume for each oxide, which the added thickness mostly repeats.", "note": "This is one small glass. Its step scatters from glass to glass by 0.6 to 1.2 V, depending on the layer, so only the mean of many is a prediction. A state's shares are as the DFT code divides it among the atoms, and another division would give other shares.", "zero_of_the_shifts": "The blank only adds HfO₂ to HfO₂, which should shift nothing, yet its vacuum step lies 0.26 ± 0.05 V from that of the stack with no layer, for an unknown cause. So the zero of these shifts is unsure by about that much, and those from the blank were mostly more negative than the measured ones.", "threshold_shift_of_all_cells_V": {"mean": -1.174, "standard_error": 0.09, "cells": 127, "mean_from_the_stack_with_no_layer": -0.912}, "r2SCAN": {"vacuum_step_hafnia_less_silica_eV": -0.917, "slab_gap_eV": 3.691, "highest_filled_state_shares": {"Si": 0.0, "O": 0.89, "Hf": 0.0, "Sr": 0.0, "Ba": 0.1}, "lowest_empty_state_shares": {"Si": 0.01, "O": 0.45, "Hf": 0.29, "Sr": 0.14, "Ba": 0.11}, "threshold_shift_V": -0.915, "largest_force_left_eV_per_angstrom": 0.652, "dopants": {"Ba": {"effective_coordination_number": 5.31, "oxygen_bond_angstrom": 2.707, "share_of_its_oxygens_on_Si": 0.65, "share_of_its_oxygens_on_Hf": 0.41}, "Sr": {"effective_coordination_number": 5.37, "oxygen_bond_angstrom": 2.525, "share_of_its_oxygens_on_Si": 0.71, "share_of_its_oxygens_on_Hf": 0.29}}, "Si_O_Si_bridges": 42, "oxygens_on_one_Si": 12, "O_O_bonds": 0}, "structure_from_the_learned_potentials": {"cell_angstrom": [10.5, 10.5, 30.0], "elements": "Si O O O O Si O Si O O O O O O O O Si O O O O Si Si O Si Si Si Si O O O O O O O O O Si O O O Si Si O O O Si O Si Si Si Si O O Si O O O O O O O Si Si O O Si Si O Si O O Hf O O O Hf O O Hf O Hf Hf Hf O O O Hf Hf Hf O O O O O O O O O O O Hf O Hf Hf O O O Hf Hf O Hf O Hf O O O O O Hf Hf O O O O O Hf O O O O Hf Hf O Hf O O O O O O O Hf Hf Sr O Ba O O O Ba O O Sr O O Sr Sr Ba Ba", "tags": "1111100110011010000000000111011101111111110010011001101101101011000000012121111111212112121212121221222211211111112122222122211122122111222212221111111111111111", "positions_angstrom": [[1.173, 8.456, 13.211], [7.802, 10.341, 12.923], [8.048, 7.869, 13.111], [2.13, 7.646, 12.04], [4.091, 10.217, 10.77], [8.188, 0.898, 7.092], [1.486, 5.811, 5.443], [2.725, 0.321, 11.455], [1.968, 5.131, 12.65], [5.612, 6.841, 7.439], [10.018, 4.666, 8.702], [6.307, 5.57, 9.597], [1.206, 5.17, 15.294], [2.063, 1.444, 8.063], [8.706, 8.97, 10.728], [3.98, 1.221, 6.114], [5.26, 0.381, 6.685], [0.76, 6.857, 7.758], [5.217, 0.581, 8.286], [10.128, 4.132, 6.196], [8.543, 2.496, 7.418], [6.962, 6.324, 8.238], [1.515, 7.2, 6.352], [6.756, 0.891, 6.28], [4.861, 9.972, 9.394], [2.335, 6.152, 11.399], [9.483, 2.347, 10.679], [7.504, 1.336, 12.314], [9.312, 0.175, 6.118], [3.236, 1.831, 11.77], [9.992, 4.36, 13.46], [3.85, 6.026, 10.831], [3.102, 7.544, 6.566], [10.336, 9.289, 12.694], [5.896, 1.484, 12.333], [2.353, 9.997, 12.775], [6.272, 9.416, 10.024], [9.881, 2.677, 13.445], [1.611, 0.082, 10.319], [10.326, 1.719, 9.425], [6.111, 6.099, 12.15], [4.596, 2.54, 12.396], [1.259, 4.335, 6.156], [4.125, 8.691, 8.701], [1.385, 5.81, 10.108], [7.865, 5.227, 7.372], [2.407, 1.551, 6.433], [0.207, 6.895, 13.475], [0.763, 5.4, 13.774], [0.943, 5.465, 8.579], [9.067, 4.085, 7.451], [7.767, 9.169, 9.424], [4.292, 2.727, 13.952], [0.387, 9.993, 7.982], [8.766, 9.082, 12.387], [8.186, 1.322, 10.869], [1.448, 0.438, 5.737], [8.859, 3.778, 10.734], [5.036, 3.771, 11.396], [7.754, 7.709, 8.671], [10.439, 2.111, 12.024], [8.077, 10.421, 8.437], [5.347, 5.341, 10.986], [6.78, 4.649, 17.035], [0.643, 8.482, 5.799], [5.111, 9.277, 6.36], [0.287, 9.986, 6.359], [4.492, 8.036, 7.244], [2.027, 2.975, 5.699], [0.948, 0.635, 8.983], [1.867, 4.512, 7.659], [0.075, 2.09, 14.739], [8.527, 9.683, 23.019], [8.916, 1.027, 18.839], [4.647, 9.676, 24.505], [6.134, 2.742, 20.536], [10.23, 0.908, 20.388], [6.094, 9.714, 20.535], [1.09, 4.575, 18.749], [2.299, 6.172, 19.3], [8.896, 4.399, 18.995], [5.03, 7.94, 20.425], [0.693, 0.921, 24.116], [2.32, 9.646, 19.348], [7.412, 0.934, 22.735], [8.858, 6.221, 20.892], [8.216, 2.359, 13.397], [5.944, 0.929, 24.129], [7.667, 6.25, 19.239], [3.284, 6.167, 23.024], [3.587, 9.624, 20.908], [1.838, 9.669, 24.543], [8.976, 7.88, 18.861], [4.647, 6.17, 24.506], [3.564, 6.178, 20.885], [1.839, 6.166, 24.543], [0.862, 2.663, 20.441], [7.092, 6.182, 24.557], [1.842, 2.667, 24.542], [3.69, 7.907, 18.852], [4.697, 4.426, 22.541], [0.695, 7.919, 24.12], [4.693, 0.924, 22.544], [0.694, 4.419, 24.119], [2.373, 2.57, 18.958], [4.88, 9.762, 15.048], [4.65, 2.678, 24.498], [6.103, 6.141, 20.629], [7.634, 2.653, 19.147], [10.231, 7.944, 20.436], [6.436, 7.906, 18.887], [5.018, 0.957, 20.372], [3.597, 4.507, 18.861], [10.279, 4.402, 20.429], [9.94, 0.933, 22.532], [3.612, 2.684, 20.803], [9.944, 7.928, 22.536], [4.697, 7.918, 22.547], [9.897, 9.682, 24.49], [5.944, 4.429, 24.131], [8.53, 6.182, 23.024], [7.67, 9.489, 16.977], [7.415, 7.93, 22.739], [7.093, 2.68, 24.551], [7.09, 9.68, 24.548], [8.846, 9.682, 20.774], [4.925, 4.428, 20.389], [3.637, 0.815, 18.912], [2.166, 0.919, 22.728], [9.898, 6.177, 24.498], [8.838, 2.641, 20.875], [8.528, 2.683, 23.02], [3.283, 9.67, 23.026], [0.889, 9.64, 20.765], [7.601, 9.732, 18.973], [7.762, 5.976, 17.096], [9.942, 4.431, 22.535], [2.17, 7.917, 22.734], [7.414, 4.436, 22.74], [2.166, 4.418, 22.729], [0.877, 6.189, 20.718], [9.9, 2.679, 24.492], [5.946, 7.926, 24.133], [3.282, 2.67, 23.021], [3.413, 4.142, 15.602], [6.4, 0.981, 18.727], [5.462, 7.845, 16.528], [7.572, 3.21, 16.947], [1.138, 0.738, 18.832], [6.346, 4.53, 18.68], [6.697, 0.954, 15.635], [1.177, 7.93, 18.812], [5.531, 5.005, 16.133], [2.619, 0.46, 14.988], [1.451, 8.743, 14.784], [2.25, 2.58, 16.996], [10.419, 3.521, 16.695], [8.504, 5.797, 11.821], [5.365, 8.607, 12.71], [9.741, 7.95, 16.198]]}, "structure_after_r2SCAN": {"cell_angstrom": [10.5, 10.5, 30.0], "elements": "Si O O O O Si O Si O O O O O O O O Si O O O O Si Si O Si Si Si Si O O O O O O O O O Si O O O Si Si O O O Si O Si Si Si Si O O Si O O O O O O O Si Si O O Si Si O Si O O Hf O O O Hf O O Hf O Hf Hf Hf O O O Hf Hf Hf O O O O O O O O O O O Hf O Hf Hf O O O Hf Hf O Hf O Hf O O O O O Hf Hf O O O O O Hf O O O O Hf Hf O Hf O O O O O O O Hf Hf Sr O Ba O O O Ba O O Sr O O Sr Sr Ba Ba", "tags": "1111100110011010000000000111011101111111110010011001101101101011000000012121111111212112121212121221222211211111112122222122211122122111222212221111111111111111", "positions_angstrom": [[1.508, 8.697, 13.004], [7.954, 10.318, 12.83], [8.175, 7.856, 13.149], [2.225, 7.68, 11.915], [4.13, 10.251, 10.769], [8.188, 0.898, 7.092], [1.486, 5.811, 5.443], [2.788, 0.454, 11.361], [2.221, 5.087, 12.502], [5.612, 6.841, 7.439], [10.018, 4.666, 8.702], [6.342, 5.558, 9.576], [1.818, 5.184, 15.154], [2.063, 1.444, 8.063], [8.767, 9.024, 10.7], [3.98, 1.221, 6.114], [5.26, 0.381, 6.685], [0.76, 6.857, 7.758], [5.217, 0.581, 8.286], [10.128, 4.132, 6.196], [8.543, 2.496, 7.418], [6.962, 6.324, 8.238], [1.515, 7.2, 6.352], [6.756, 0.891, 6.28], [4.861, 9.972, 9.394], [2.456, 6.168, 11.301], [9.709, 2.419, 10.757], [7.697, 1.339, 12.307], [9.312, 0.175, 6.118], [3.371, 1.925, 11.641], [10.475, 3.984, 13.755], [3.988, 6.11, 10.769], [3.102, 7.544, 6.566], [10.475, 9.183, 12.668], [6.094, 1.56, 12.329], [2.417, 10.12, 12.682], [6.283, 9.418, 10.013], [10.242, 2.353, 13.5], [1.66, 0.078, 10.288], [10.405, 1.787, 9.419], [6.189, 6.105, 12.188], [4.747, 2.565, 12.341], [1.259, 4.335, 6.156], [4.125, 8.691, 8.701], [1.506, 5.818, 10.044], [7.865, 5.227, 7.372], [2.407, 1.551, 6.433], [0.219, 6.565, 13.426], [1.105, 5.264, 13.716], [0.943, 5.465, 8.579], [9.067, 4.085, 7.451], [7.786, 9.156, 9.418], [4.39, 2.647, 13.891], [0.387, 9.993, 7.982], [8.886, 9.021, 12.35], [8.314, 1.51, 10.845], [1.448, 0.438, 5.737], [9.31, 3.915, 11.034], [5.169, 3.813, 11.381], [7.754, 7.709, 8.671], [10.704, 1.895, 12.008], [8.077, 10.421, 8.437], [5.454, 5.388, 10.973], [7.662, 4.402, 16.552], [0.643, 8.482, 5.799], [5.111, 9.277, 6.36], [0.287, 9.986, 6.359], [4.492, 8.036, 7.244], [2.027, 2.975, 5.699], [0.948, 0.635, 8.983], [1.867, 4.512, 7.659], [0.498, 1.59, 14.668], [9.506, 9.521, 22.526], [9.767, 0.822, 18.385], [5.625, 9.514, 24.012], [7.045, 2.602, 20.09], [11.135, 0.721, 19.886], [6.992, 9.542, 20.015], [1.944, 4.468, 18.303], [3.156, 6.037, 18.84], [9.753, 4.237, 18.546], [5.922, 7.753, 19.916], [1.671, 0.76, 23.622], [3.217, 9.471, 18.849], [8.391, 0.772, 22.242], [9.789, 6.061, 20.383], [8.53, 2.237, 13.44], [6.922, 0.767, 23.636], [8.542, 6.075, 18.758], [4.263, 6.006, 22.531], [4.516, 9.48, 20.393], [2.816, 9.508, 24.05], [9.797, 7.753, 18.393], [5.625, 6.009, 24.013], [4.503, 6.005, 20.378], [2.817, 6.005, 24.05], [1.76, 2.492, 19.93], [8.07, 6.021, 24.064], [2.82, 2.506, 24.049], [4.555, 7.731, 18.364], [5.675, 4.265, 22.048], [1.673, 7.758, 23.627], [5.671, 0.762, 22.05], [1.672, 4.258, 23.626], [3.24, 2.422, 18.507], [5.226, 9.624, 14.917], [5.628, 2.517, 24.005], [7.031, 5.951, 20.16], [8.529, 2.47, 18.706], [11.12, 7.802, 19.942], [7.278, 7.684, 18.382], [5.903, 0.809, 19.889], [4.466, 4.313, 18.337], [11.18, 4.263, 19.95], [10.918, 0.772, 22.039], [4.531, 2.534, 20.328], [10.922, 7.766, 22.043], [5.675, 7.757, 22.054], [10.875, 9.521, 23.997], [6.922, 4.268, 23.638], [9.508, 6.021, 22.531], [8.24, 9.396, 16.538], [8.393, 7.769, 22.246], [8.071, 2.519, 24.058], [8.068, 9.519, 24.055], [9.779, 9.514, 20.314], [5.821, 4.261, 19.889], [4.519, 0.703, 18.407], [3.144, 0.758, 22.234], [10.876, 6.016, 24.004], [9.778, 2.471, 20.391], [9.506, 2.522, 22.527], [4.261, 9.508, 22.533], [1.82, 9.483, 20.283], [8.439, 9.564, 18.493], [8.624, 5.741, 16.6], [10.92, 4.269, 22.042], [3.149, 7.756, 22.241], [8.393, 4.274, 22.247], [3.145, 4.257, 22.236], [1.801, 6.05, 20.287], [10.879, 2.517, 23.999], [6.924, 7.765, 23.64], [4.261, 2.509, 22.528], [4.068, 4.301, 15.493], [7.24, 0.866, 18.274], [6.349, 7.679, 15.982], [8.478, 2.98, 16.553], [2.015, 0.532, 18.305], [7.175, 4.368, 18.173], [6.927, 0.906, 15.534], [2.04, 7.769, 18.359], [6.493, 4.61, 15.493], [2.882, 0.578, 15.002], [1.872, 8.62, 14.553], [2.944, 2.499, 16.581], [11.094, 3.437, 16.361], [8.524, 5.45, 12.647], [5.407, 8.61, 12.599], [10.303, 7.829, 15.729]]}, "run_times": ["melt and quench of 2 cells with the learned potential PET-MAD, 64 runs (160 atoms): 2,020 to 5,320 s each on 4 vCPUs (AMD EPYC, Intel Xeon).", "r²SCAN relaxation, 127 runs (160 atoms): 115 to 1,219 s each on 16 vCPUs (AMD EPYC, Intel Xeon).", "HSE06 single point, 4 runs (160 atoms): 393 to 486 s each on 16 vCPUs (AMD EPYC)."]}